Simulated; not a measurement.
{"formula": "Mg2Al2Te2S3", "space_group": "P-3m1", "property": "dielectric response", "method": {"name": "r²SCAN perturbation theory for the field, and r²SCAN+rVV10 finite displacements for the vibrations, at 0 K", "program": "dft", "known_error": "In our tests against measurements, in r²SCAN, electronic permittivities of main-group and closed-shell compounds were typically 4% too high (65 crystals), and static ones under 20 were 4% off (85, mostly measured at room temperature)."}, "notes": ["The indices and the reflectance, at normal incidence, hold well below the gap and above the vibrations, and the polarisability is by Clausius and Mossotti's relation. A single permittivity is a mean over directions, and the single index and the reflectance follow from the mean electronic permittivity. The principal indices are listed lowest first, and the birefringence is their spread.", "Tensors have x along a and y in the plane of a and b, and a Born tensor is that of the atom at its site's listed position, with a row for each direction of the field. An element's sites are numbered in the structure's order.", "The listed frequencies are harmonic, at Γ and transverse, with each degenerate set given once. Stability away from Γ wasn't calculated.", "The values leave out spin–orbit coupling.", "The remaining notes are on the crystal's structure and ground state.", "The gap in r²SCAN+rVV10 is typically 20 to 30% too narrow, by our tests.", "With spin–orbit coupling a gap in r²SCAN+rVV10 is usually too narrow, so it needn't be nearer the real one than the gap without."], "structure": {"cell": {"a": 3.939, "c": 16.065}, "sites": [["Mg", "2d", "1/3", "2/3", 0.0915], ["Al", "2d", "1/3", "2/3", 0.6945], ["Te", "2d", "1/3", "2/3", 0.3868], ["S", "1a", 0, 0, 0], ["S", "2d", "1/3", "2/3", 0.8296]], "relaxed_in": "r²SCAN+rVV10", "starting_structure": "a calculated one, made by putting other elements into a structure from the Materials Project or the Crystallography Open Database and relaxing it with the learned potential PET-OMat"}, "values": {"static_permittivity": 10.9, "electronic_permittivity": 5.61, "ionic_permittivity": 5.33, "refractive_index": 2.37, "principal_refractive_indices": [2.272, 2.417, 2.417], "birefringence": 0.145, "reflectance_below_the_gap": 0.165, "electronic_polarisability_Å3_per_formula_unit": 31.2, "static_permittivity_tensor": [[12.6, 0, 0], [0, 12.6, 0], [0, 0, 7.54]], "electronic_permittivity_tensor": [[5.84, 0, 0], [0, 5.84, 0], [0, 0, 5.16]], "born_charges_e": [{"site": "Mg", "mean": 2.37, "tensor": [[2.43, 0, 0], [0, 2.43, 0], [0, 0, 2.26]]}, {"site": "Al", "mean": 2.29, "tensor": [[2.43, 0, 0], [0, 2.43, 0], [0, 0, 2.02]]}, {"site": "Te", "mean": -1.49, "tensor": [[-1.92, 0, 0], [0, -1.92, 0], [0, 0, -0.62]]}, {"site": "S1", "mean": -2.48, "tensor": [[-2.57, 0, 0], [0, -2.57, 0], [0, 0, -2.31]]}, {"site": "S2", "mean": -1.94, "tensor": [[-1.65, 0, 0], [0, -1.65, 0], [0, 0, -2.5]]}], "infrared_active_frequencies_cm-1": [54, 132, 147, 221, 270, 279, 300, 544], "permittivity_that_each_adds": [0.08, 1.49, 0.03, 1.75, 0.06, 1.21, 0.56, 0.14], "other_optical_frequencies_cm-1": [32, 68, 93, 226, 228, 279, 330, 569], "highest_polar_longitudinal_frequency_cm-1": 570}, "ground_state": {"method": "r²SCAN+rVV10", "program": "dft", "energy_above_hull_meV_per_atom": 34, "magnetic_order": "none"}, "notes_on_the_results": {"notes": ["Of the 5.33 that the ions add to the mean permittivity, 1.75 comes from the vibration at 221 cm⁻¹ (kinetic energy 55% Mg and 44% S), 1.49 from that at 132 cm⁻¹ (93% S) and 1.21 from that at 279 cm⁻¹ (83% Al and 16% Te). The polar vibrations' mean frequency, weighted by what each adds and taken over inverse squares, is 189 cm⁻¹. That leaves out those under 132 cm⁻¹, which together add only 0.08.", "The lowest optical vibration's kinetic energy is 81% Te and 16% Al, and the highest one's 61% Al and 38% S.", "The structure's symmetry forbids piezoelectricity."]}, "run_times": {"this_property": ["r²SCAN+rVV10 finite-difference Γ-point phonons with their ground state (9 atoms, 72 k-points): 23 s on 16 vCPUs (Intel Xeon).", "r²SCAN DFPT permittivity and Born charges with their ground state (9 atoms, 72 k-points, 300-point k-mesh for the density and further k-points of its own for the field's response): 52 s on 4 vCPUs (Intel Xeon 6975P-C).", "Together these used 9.6 vCPU-minutes."]}}